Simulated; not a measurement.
{"formula": "MnRh4Ga3", "space_group": "R-3m", "property": "magnetic moments under pressure", "method": {"name": "r²SCAN, from cells of slightly less and more volume with the shape and atoms relaxed, at 0 K", "program": "dft", "known_error": "In our tests of r²SCAN on three strongly magnetic metals, the net moment's fall with pressure was within 12% of the measured one in two of them, but three times too small in YFe₂, and in 29 crystals whose d ln m/d ln V was 1 or more, another meta-GGA found no magnetic order in half, and typically differed by a factor of two in the rest."}, "notes": ["The remaining notes are on the crystal's structure and ground state.", "r²SCAN can give a metal moments that are too large, or that the real one lacks, and can choose the wrong order."], "caution": "The crystal's structure or ground state is in some doubt; see the notes after the results.", "structure": {"cell": {"a": 4.256, "c": 20.811}, "sites": [["Mn", "3a", 0, 0, 0], ["Rh", "6c", 0, 0, 0.1275], ["Rh", "6c", 0, 0, 0.378], ["Ga", "3b", 0, 0, 0.5], ["Ga", "6c", 0, 0, 0.2535]], "relaxed_in": "r²SCAN", "starting_structure": "a guess, made by putting other elements into another crystal's structure, and relaxing or resizing it with learned potentials"}, "values": {"log_moment_slope_with_log_volume": 0.24, "hydrostatic_bulk_modulus_GPa": 205}, "ground_state": {"method": "r²SCAN", "program": "dft", "energy_above_hull_meV_per_atom": 0, "magnetic_order": "ferromagnetic"}, "notes_on_the_results": {"notes": ["With 2% less and more volume (steps of 0.02 in ln V), and the shape and atoms relaxed, in the same magnetic order, the pressure changes by +4.30 and −3.89 GPa, which is a bulk modulus of 205 GPa. Each 1% of volume changes a by 0.33% and c by 0.34%.", "The integral of the spin density's size, which is 0.64 μB per atom, changes by −0.49% when squeezed and by +0.48% when stretched, so d ln m/d ln V is 0.24. The net moment changes by −0.016 and +0.016 μB per formula unit.", "The remaining notes are on the crystal's structure and ground state.", "Learned potentials relaxed some other structures of this formula and put them higher, and DFT didn't calculate them, so one may still be lower."]}, "run_times": {"this_property": ["r²SCAN relaxation in a fixed cell, 5 runs (8 atoms, 864 k-points, spin-polarised): from 13 s (3 steps) to 19 s (2 steps) on 16 vCPUs (Intel Xeon), summing to 81 s."]}}